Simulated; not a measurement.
{"formula": "K2BeF4", "space_group": "Pnma", "property": "electric field gradients and quadrupole couplings", "method": {"name": "r²SCAN", "program": "dft", "known_error": "In our tests on 74 crystals, 83 quadrupole couplings of various elements lay typically 10% from the measured ones, and within 25% four times in five, though small ones can be far off."}, "notes": ["The gradients are for atoms at rest. Vzz is the tensor's principal value of largest size. A coupling is the size of eQVzz/h, for the isotope's tabulated quadrupole moment Q (Stone, IAEA, INDC(NDS)-0833, 2021). A site's number counts its element's sites in the structure's order.", "The remaining notes are on the crystal's structure and ground state.", "The gap of a halide in r²SCAN is typically 25 to 35% too narrow, by our tests."], "caution": "Some of these results are doubtful; see the notes after them.", "values": {"sites": {"K1": {"Vzz_1e21_V_per_m2": 1.33, "asymmetry": 0.78, "Vzz_axis": "along b", "isotope": "39K", "quadrupole_coupling_size_MHz": 1.94, "highest_NQR_line_MHz": 1.07}, "K2": {"Vzz_1e21_V_per_m2": 0.93, "asymmetry": 0.72, "Vzz_axis": "at 78° to its shortest bond (to F)", "isotope": "39K", "quadrupole_coupling_size_MHz": 1.36, "highest_NQR_line_MHz": 0.734}, "Be": {"Vzz_1e21_V_per_m2": 0.053, "asymmetry": 0.99, "isotope": "9Be", "quadrupole_coupling_size_MHz": 0.067, "highest_NQR_line_MHz": 0.039}, "F1": {"Vzz_1e21_V_per_m2": 4.85, "asymmetry": 0.1}, "F2": {"Vzz_1e21_V_per_m2": 5.21, "asymmetry": 0.05}, "F3": {"Vzz_1e21_V_per_m2": 4.62, "asymmetry": 0.1}}}, "structure": {"cell": {"a": 7.285, "b": 5.614, "c": 9.803}, "sites": [["K", "4c", 0.0143, 0.25, 0.1907], ["K", "4c", 0.3425, 0.25, 0.9076], ["Be", "4c", 0.2657, 0.25, 0.5799], ["F", "4c", 0.1919, 0.25, 0.4308], ["F", "4c", 0.4772, 0.25, 0.5856], ["F", "8d", 0.1893, 0.0252, 0.6517]], "relaxed_in": "r²SCAN", "starting_structure": "a calculated one from the Materials Project"}, "ground_state": {"method": "r²SCAN", "program": "dft", "energy_above_hull_meV_per_atom": 0, "magnetic_order": "none"}, "notes_on_the_results": {"notes": ["Where the asymmetry is near 1, Vzz's sign and axis say little.", "The remaining notes are on the crystal's structure and ground state.", "The crystal's relaxation began in space group Pna2_1 with 28 atoms in the primitive cell, and ended within 0.03 Å of the higher symmetry of space group Pnma.", "Learned potentials relaxed some other structures of this formula and put them higher, and DFT didn't calculate them, so one may still be lower."]}, "run_times": {"this_property": ["r²SCAN single point with electric field gradients (28 atoms, 96 k-points): 11 s on 16 vCPUs (AMD EPYC)."]}}